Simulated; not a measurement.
{"formula": "HfGeTe4", "space_group": "Cmc2_1", "property": "phonon spectrum", "method": {"name": "harmonic phonons by finite displacements in r²SCAN+rVV10", "program": "The DFT code for the forces and phonopy 4.13 for the interpolation, with our own scripts for the force constants and sums", "known_error": "In our tests of r²SCAN on insulators without moments, the highest optical frequency at Γ, without any longitudinal shift, was typically 1.3% from the measured one (91 crystals) and the entropy at 298 K 1.2% (62), with nine in ten within about 6 and 4%, but one soft polar mode was 30% too low."}, "notes": ["The force constants are from frozen waves at 6 distinct wavevectors, on a superlattice that is at least 7 Å across.", "The LO–TO splitting is from Born charges and ε∞ found by perturbation theory with r²SCAN.", "The optical frequencies at Γ are without the shift of the longitudinal modes.", "The sums over the modes are given whether or not the crystal survives to each temperature, and leave out anharmonicity and thermal expansion.", "An instability between the calculated wavevectors could be missed, as could a weak one to a uniform strain.", "The Debye temperature is that of a Debye spectrum with the same mean frequency, and can lie far from the usual one, which rests on the sound waves.", "The dispersion's lines are in the reciprocal axes of the conventional cell, and run from Γ up to the wave that doubles the primitive cell. A point with * is interpolated, which is least sure for the lowest branches, and can make a real mode imaginary. At ζ = 0 the longitudinal modes have their shift for that direction. On a superlattice under 10 Å across, a low mode with * can be off by half or more, as one was in our test of HfVGe.", "Wavevectors q are in the reciprocal axes of the conventional cell. After ≡ comes the shortest equivalent one.", "The values leave out spin–orbit coupling.", "The remaining notes are on the crystal's structure and ground state.", "With spin–orbit coupling a gap in r²SCAN+rVV10 is usually too narrow, so it needn't be nearer the real one than the gap without."], "caution": "Some of these results are doubtful; see the notes after them.", "values": {"has_imaginary_modes": false, "highest_frequency_cm-1": 230, "optical_frequencies_at_gamma_cm-1": [41, 42, 49, 55, 58, 61, 72, 76, 78, 83, 86, 90, 90, 90, 100, 104, 113, 117, 120, 129, 129, 143, 150, 152, 153, 178, 178, 183, 192, 206, 208, 228, 229], "highest_longitudinal_frequency_at_gamma_cm-1": 230, "frequencies_at_zone_boundary_cm-1": {"q = (1, 0, 0) ≡ (0, 1, 0)": [21, 26, 30, 42, 47, 49, 52, 53, 60, 74, 76, 76, 81, 83, 89, 90, 94, 99, 108, 113, 115, 117, 129, 129, 143, 150, 154, 154, 178, 178, 183, 191, 205, 209, 229, 230], "q = (0, 0, 1/2)": [24, 24, 26, 26, 47, 47, 57, 57, 64, 64, 77, 77, 83, 83, 90, 90, 96, 96, 109, 109, 118, 118, 129, 129, 147, 147, 153, 153, 178, 178, 191, 191, 208, 208, 229, 229], "q = (1, 0, 1/2) ≡ (0, 1, 1/2)": [26, 26, 31, 31, 53, 53, 57, 57, 61, 61, 76, 76, 82, 82, 90, 90, 96, 96, 109, 109, 116, 116, 129, 129, 148, 148, 153, 153, 178, 178, 190, 190, 208, 208, 230, 230], "q = (1/2, 1/2, 1/2)": [53, 53, 66, 66, 70, 70, 78, 78, 81, 81, 95, 95, 97, 97, 100, 100, 104, 104, 113, 113, 124, 124, 138, 138, 140, 140, 141, 141, 181, 181, 194, 194, 202, 202, 206, 206], "q = (1/2, 1/2, 0)": [55, 55, 62, 63, 71, 71, 78, 80, 83, 84, 93, 94, 95, 97, 100, 101, 103, 104, 114, 114, 124, 126, 137, 137, 140, 140, 142, 143, 180, 181, 193, 194, 200, 203, 206, 207]}, "dispersion_cm-1": {"(ζ, 0, 0)": {"ζ = 0": [0, 0, 0, 41, 42, 49, 55, 58, 63, 72, 75, 78, 83, 86, 90, 90, 92, 100, 104, 113, 117, 120, 129, 137, 143, 150, 152, 153, 177, 183, 188, 192, 206, 208, 228, 229], "ζ = 1/2*": [55, 55, 62, 62, 71, 71, 78, 79, 83, 85, 94, 95, 96, 96, 99, 101, 103, 104, 113, 114, 123, 126, 136, 137, 140, 140, 142, 143, 180, 181, 194, 194, 200, 203, 206, 207], "ζ = 1": [21, 26, 30, 42, 47, 49, 52, 53, 60, 74, 76, 76, 81, 83, 89, 90, 94, 99, 108, 113, 115, 117, 129, 129, 143, 150, 154, 154, 178, 178, 183, 191, 205, 209, 229, 230]}, "(0, ζ, 0)": {"ζ = 0": [0, 0, 0, 41, 42, 49, 55, 59, 61, 73, 75, 78, 83, 86, 90, 90, 90, 101, 104, 113, 117, 120, 129, 129, 143, 150, 153, 153, 177, 177, 183, 193, 206, 208, 229, 230], "ζ = 1/2*": [14, 17, 21, 42, 45, 51, 53, 56, 61, 73, 75, 77, 81, 85, 89, 91, 92, 100, 106, 113, 116, 119, 129, 129, 143, 150, 153, 154, 178, 178, 183, 192, 205, 209, 229, 230], "ζ = 1": [21, 26, 30, 42, 47, 49, 52, 53, 60, 74, 76, 76, 81, 83, 89, 90, 94, 99, 108, 113, 115, 117, 129, 129, 143, 150, 154, 154, 178, 178, 183, 191, 205, 209, 229, 230]}, "(0, 0, ζ)": {"ζ = 0": [0, 0, 0, 41, 43, 49, 55, 58, 61, 72, 75, 78, 83, 86, 90, 90, 90, 100, 105, 113, 117, 120, 129, 129, 147, 150, 152, 154, 177, 177, 187, 192, 207, 208, 228, 230], "ζ = 1/4*": [12, 14, 23, 36, 39, 53, 56, 59, 60, 70, 76, 78, 82, 85, 90, 91, 92, 99, 106, 112, 117, 120, 129, 129, 147, 149, 153, 153, 178, 178, 189, 192, 207, 208, 228, 230], "ζ = 1/2": [24, 24, 26, 26, 47, 47, 57, 57, 64, 64, 77, 77, 83, 83, 90, 90, 96, 96, 109, 109, 118, 118, 129, 129, 147, 147, 153, 153, 178, 178, 191, 191, 208, 208, 229, 229]}}, "density_of_states": {"bin_width_cm-1": 20, "percent_of_modes": [0, 3, 10, 13, 18, 15, 8, 9, 1, 10, 9, 2]}, "mean_frequency_cm-1": 117, "mean_frequency_by_element_cm-1": {"Hf": 116, "Ge": 162, "Te": 107}, "debye_temperature_of_the_mean_frequency_K": 225, "widest_gap_cm-1": 23, "branch_groups": [{"branches": 28, "range_cm-1": [0, 154], "kinetic_energy_percent": {"Te": 73, "Hf": 20}}, {"branches": 8, "range_cm-1": [177, 230], "kinetic_energy_percent": {"Ge": 51, "Te": 44}}], "zero_point_energy_meV_per_atom": 21.9, "vibrational_free_energy_meV_per_atom": {"50 K": 21, "100 K": 14, "200 K": -13, "298 K": -51, "600 K": -214, "1000 K": -489}, "vibrational_entropy_J_per_K_mol_atoms": {"50 K": 6.9, "100 K": 17.9, "200 K": 32.9, "298 K": 42.4, "600 K": 59.5, "1000 K": 72.2}, "isochoric_heat_capacity_J_per_K_mol_atoms": {"50 K": 11.6, "100 K": 19.4, "200 K": 23.3, "298 K": 24.2, "600 K": 24.7, "1000 K": 24.9}, "isochoric_specific_heat_at_298_K_J_per_g_K": 0.19, "mean_on_site_force_constant_N_per_m": {"Hf": 164, "Ge": 125, "Te": 103}, "rms_displacement_along_one_axis_at_298_K_Å": {"Hf": 0.09, "Ge": 0.102, "Te": 0.105}, "rms_displacement_along_one_axis_at_0_K_Å": {"Hf": 0.033, "Ge": 0.043, "Te": 0.04}, "rms_displacement_by_axis_at_298_K_Å": {"Hf": {"a": 0.083, "b": 0.099, "c": 0.088}, "Ge": {"a": 0.097, "b": 0.112, "c": 0.096}, "Te": {"a": 0.102, "b": 0.11, "c": 0.103}}}, "measured": ["Measured: highest zone-centre phonon 229.3 cm⁻¹ (single crystal, polarized Raman)."], "structure": {"cell": {"a": 3.996, "b": 16.154, "c": 11.028}, "sites": [["Hf", "4a", 0, 0.1531, 0], ["Ge", "4a", 0, 0.2716, 0.1893], ["Te", "4a", 0, 0.1208, 0.7276], ["Te", "4a", 0, 0.2231, 0.4237], ["Te", "4a", 0, 0.3982, 0.6869], ["Te", "4a", 0, 0.4805, 0.4696]], "relaxed_in": "r²SCAN+rVV10", "starting_structure": "a measured one from the Crystallography Open Database"}, "ground_state": {"method": "r²SCAN+rVV10", "program": "dft", "energy_above_hull_meV_per_atom": 0, "magnetic_order": "none"}, "notes_on_the_results": {"notes": ["The zone's boundary is listed only where a wave doubles the cell. The softest mode there has 66% of its kinetic energy on Te and 25% on Hf, and moves the atoms mostly along a.", "The displacements are rough, since they rest on long waves that slide layers, chains or molecules past one another.", "The remaining notes are on the crystal's structure and ground state.", "In r²SCAN+rVV10, a gap as narrow as this crystal's is often half the real one, or less."]}, "run_times": {"this_property": ["r²SCAN+rVV10 single point, 97 runs: from 20 s (12 atoms, 192 k-points) to 2.7 min (24 atoms, 96 k-points) on 16 vCPUs, summing to 1.8 h.", "r²SCAN DFPT permittivity and Born charges with their ground state (12 atoms, 120 k-points, further k-points of its own for the field's response): 5.6 min on 4 vCPUs (AMD EPYC 9R45).", "phonopy, phonon spectrum and thermal properties from given force constants (12 atoms): 2 s on 4 vCPUs (AMD EPYC).", "phonopy, phonon density of states from given force constants (12 atoms): 2 s on 4 vCPUs (AMD EPYC).", "phonopy, phonon dispersion from given force constants (12 atoms): 1 s on 4 vCPUs (AMD EPYC).", "Together these used 29 vCPU-hours."]}}